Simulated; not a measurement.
{"formula": "LaCuO3", "space_group": "R-3c", "property": "relaxed structure and formation energy", "method": {"name": "r²SCAN", "program": "dft", "known_error": "On oxides and halides in our tests, it missed measured formation enthalpies by 0.07 eV per atom and volumes by 1% on average. Its competing phases and elements may have used one too. Put on one zero, their energies agreed within 0.13 meV per atom in nine of ten, but about one magnetic run in fifty ended in another state."}, "notes": ["A learned potential took the relaxation's first steps, and DFT finished it. No distortion of lower symmetry was looked for, except any that an order of spins or orbitals brings, so the crystal may be unstable against one.", "The hull is built from a list of measured and predicted phases of these elements, in the same method. Most of those were relaxed by a learned potential and then loosely by DFT, which in a few left the potential's cell as it was.", "In our tests the cohesive energies of 22 transition metals missed by 0.4 eV per atom on average, and a compound carries its elements' errors in proportion.", "The measured crystal that matches it was made under high pressure, and may be only metastable at normal pressure.", "The formation energy is relative to double hcp La, fcc Cu and O₂ molecules.", "r²SCAN can choose the wrong magnetic order, or give one to a crystal that really has none."], "caution": "Some of these results are doubtful; see the notes after them.", "values": {"formation_energy_eV_per_atom": -2.266, "energy_above_hull_meV_per_atom": 0, "cohesive_energy_eV_per_atom": 5.54, "band_gap_eV": 0.45, "gap_is_direct": false, "least_direct_gap_eV": 0.9, "density_g_per_cm3": 7.24, "volume_Å3_per_atom": 11.48, "magnetic_order": "antiferromagnetic", "kind_of_order_is_decided_in_this_method": true, "net_moment_μB_per_formula_unit": 0.0, "dimensions_of_bonding": 3, "is_polar": false, "nearest_neighbours_Å": {"Cu–O": 1.95, "La–O": 2.46}, "neighbours": {"La": "12 O (3 at 2.46, 6 at 2.72 and 3 at 3.04 Å) [distorted LaO₁₂ cuboctahedron]", "Cu": "6 O at 1.95 Å [CuO₆ octahedron]", "O": "2 Cu at 1.95 Å (163° apart) and 4 La (1 at 2.46, 2 at 2.72 and 1 at 3.04 Å)"}, "shortest_distances_of_other_pairs_Å": {"La–Cu": 3.29, "La–La": 3.86, "Cu–Cu": 3.86}, "lowest_mixture_of_other_formulas": [{"formula": "LaCu2O4", "space_group": "C2/c", "share_of_atoms": 0.7, "formation_energy_eV_per_atom": -1.852, "structure_is_from": "the Materials Project"}, {"formula": "La2O2(O2)", "space_group": "C2/m", "share_of_atoms": 0.3, "formation_energy_eV_per_atom": -3.141, "structure_is_by_analogy": true}], "energy_above_that_mixture_meV_per_atom": -28}, "measured": ["Measured at an unlisted temperature: a = 5.499 Å and c = 13.217 Å (Zhou et al., Physical Review B, 2014; COD 1551940). That crystal was made under high pressure. The relaxed volume is 0.5% smaller. In the measured cell, the relaxed fractional coordinates put every atom within 0.07 Å of its measured place.", "Measured: volume 11.54 Å³/atom (diffraction)."], "structure": {"cell": {"a": 5.495, "c": 13.176}, "sites": [["La", "6a", 0, 0, 0.25], ["Cu", "6b", 0, 0, 0], ["O", "18e", 0.4471, 0, 0.25]], "relaxed_in": "r²SCAN", "before_relaxation": {"source": "a measured one from the Crystallography Open Database", "space_group": "R-3c", "cell": {"a": 5.499, "c": 13.217}, "sites": [["La", "6a", 0, 0, 0.25], ["Cu", "6b", 0, 0, 0], ["O", "18e", 0.4597, 0, 0.25]]}}, "notes_on_the_results": {"notes": ["Through its 12 O, La shares faces with 6 La and 8 Cu, and corners with 12 La. Through its 6 O, Cu shares faces with 8 La, and corners with 6 Cu (Cu–O–Cu 163°).", "Another structure of this formula, one from the Materials Project in space group Pm-3m, lies 19 meV per atom above the crystal.", "The relaxed crystal is itself among the listed phases, one from the Materials Project, and the Materials Project or the COD lists a sample in its space group.", "The band gap is indirect, from the zone-boundary point k = (0.5, 0, 0.5) to a point near k = (0, 0.43, 0.86). The least direct gap lies at the zone-boundary point k = (0.5, 0, 0.5). Here k is in the reciprocal axes of the conventional cell.", "Without a U, the gap in r²SCAN of a compound with moments on an open d shell can be several times too narrow."]}, "run_times": {"relaxation_and_ground_state": ["r²SCAN single point, 9 runs: from 8 s (10 atoms, 108 k-points, spin-polarised) to 42 s (20 atoms, 108 k-points, spin-polarised, light settings) on 4 vCPUs (AMD EPYC), summing to 2.2 min.", "r²SCAN single point, 3 runs (20 atoms, 108 k-points, spin-polarised, light settings): 10 to 15 s each on 16 vCPUs (AMD EPYC), summing to 36 s.", "r²SCAN relaxation, 4 runs (10 atoms): from 6 s (196 k-points, spin-polarised, 5 steps) to 10 s (7×7×7 k-mesh, spin-polarised, 5 steps) on 16 vCPUs (AMD EPYC), summing to 30 s.", "r²SCAN single point with band energies, 2 runs (10 atoms, 7×7×7 k-mesh, spin-polarised): 7 s (bands at 25 k-points) and 9 s (bands at 177 k-points) on 16 vCPUs (AMD EPYC).", "Together these used 31 vCPU-minutes."]}}